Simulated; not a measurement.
{"film": "amorphous InGaZnO₄ of low density (5.24 g/cm³)", "defect": "one added H", "method": "Plane-wave PAW DFT in VASP 6.6.1, with the potentials In_d, Ga_d_GW, Zn, O and H, at 450 eV, in a periodic amorphous cell of about 72 metal atoms, made self-consistent at the one k-point (¼, ¼, ¼). Each run begins with a rough one in PBEsol, which in a charged cell gives a BRMIX warning, as it starts from neutral atoms. Every run is a single point at a structure that r²SCAN relaxed in our DFT code, in a cell that a learned potential had quenched. A defect's structure is a minimum from a search about one site. It needn't be the lowest there, nor its charge the stable one. The cell has one defect for about 100 O, and a uniform background cancels any charge. Its O are matched to the perfect film's by the least movement, which also names any vacant site, and a distance from the defect is from the nearest of that site and its H. r²SCAN and LAK are meta-GGAs, and HSE06 is a screened hybrid. A shift is a core electron's binding energy, as XPS sees it, less its element's mean in the perfect cell. An initial-state shift has no hole, and is that of the depth of r²SCAN's 1s level, for the metals too. A shift with the hole comes from the cost in total energy of taking an electron from one atom's O 1s, In 3d, Ga 2p or Zn 2p shell and out of the cell, while the valence electrons relax, without spin, and the atoms and the other core electrons are held. That cost less the 1s level's depth is set against its mean over eight O, or two atoms of that metal, drawn at random from the perfect cell, and the difference is added to the initial-state shift. A defect's cell is aligned with the perfect one on the levels of the half of the atoms that lie furthest from the defect. The atoms described are any hydroxyl's O, the nearest metal to any H on metal and, where electrons are trapped, the nearby metal or pair of metals whose spheres gain most s electrons in r²SCAN. Beside an H, those must also match the metals that hold the electrons in our DFT code. If that leaves no O or no metal, the most changed one is added, which is that within 4 Å whose 1s level the defect moves most, up or down. In, Ga and Zn count as bonded to O within 2.65, 2.35 and 2.5 Å, and to H within 2.45, 2.2 and 2.25, and H to O within 1.3.", "film's_making": "The film is modelled by 8 cubic, periodic and stoichiometric cells of 168 atoms, with no surface and no hydrogen of their own. A learned potential cooled each from a melt, at 10 K/ps from 1,900 to 700 K, in a swollen box that it then released, which left it less dense, with wider voids. r²SCAN relaxed the cells to zero pressure, though a cube keeps a shear stress of about 1 GPa, and aged them: it put a vacancy (neutral, and +2) or a proton at each O, or a hydride beside each metal atom, relaxed, undid that and relaxed again, and kept any form that was over 0.04 eV lower with no O–O or metal–metal bond. A wider search can still find lower ones. A sputtered or ALD film isn't made so, and its structure may differ.", "known_errors": "An initial-state shift can have the wrong sign beside a defect: in our first 450 or so defects, r²SCAN's hole added 0.4 to 1.0 eV at a hydroxyl, and took 0.3 to 1.0 eV from a metal with trapped electrons, 0.2 ± 0.1 from a hydride's metal and 0.1 ± 0.2 from an O beside a vacancy. Beside a charged defect that was alone, with no free carriers, the shifts would be roughly 0.2 eV higher for each positive charge and lower for each negative one, which can be 100% of them, and that isn't added. The few drawn atoms leave the zero of the shifts with a hole unsure by about 0.04 eV, or 8% of a shift of 0.5 eV. In five defects' cells, a cutoff of 600 eV or four k-points moved r²SCAN's shifts by at most 0.01 eV, or 2% of their mean size. Between gases, such shifts were within about 5% of those of PySCF with all electrons, though each metal had only two or three gases. No larger cell was tried, and no second code has repeated a film.", "lab_check": "Against hydroxyls' measured O 1s shifts in eight crystalline hydroxides and oxyhydroxides, r²SCAN's were 14% (0.16 eV) off on average, mostly too small, which passes our bar of 25%. LAK's and HSE06's were 12% off. In amorphous InGaZnO₄, ZnGa₂O₄ and ZnAl₂O₄, seven separations of O 1s from a metal's line, less the same in that metal's own oxide, were 92% (0.23 eV) off in r²SCAN, which misses that bar, though the sources themselves scatter by 0.1 to 0.3 eV. The shifts of metal–metal bonds in GaSe and InSe had the right sign and were 33% too small, but are too few for a test. No shift at a vacancy or a hydride was checked.", "series": "XPS shifts: added H atoms in amorphous InGaZnO₄ of low density (5.24 g/cm³)", "cell": {"name": "cell 3, site 140", "atoms_with_no_defect": "In24 Ga24 Zn24 O96", "side_Å": 13.47, "film's_density_g/cm³": 5.24}, "charge": "−1", "hydrogen_is": "a hydroxyl", "atoms_within_4_Å_of_the_defect_or_described_below,_by_their_numbers_in_this_cell,_xyz_in_Å": "H 168: 0.00 0.00 0.00; O 133: -0.29 -0.74 0.55; Zn 56: -1.05 -2.20 -0.50; O 140: 1.27 2.31 -0.05; Ga 46: 2.48 0.96 0.45; In 9: 0.53 -1.22 2.53; O 145: 2.18 0.01 2.00; O 160: 2.84 0.14 -1.12; O 154: -0.47 -2.04 -2.31; Ga 34: 0.22 3.07 1.26; Ga 40: -1.00 1.85 2.96; O 92: -0.83 -2.78 2.21; O 152: -0.86 0.11 3.57; O 73: -2.96 -2.48 0.11; Zn 52: 0.47 -1.11 -3.70; Zn 49: 2.60 1.27 -2.68", "about_this_form": ["Its H is bonded as at charge +1, and metals nearby trap the two further electrons. Except in Ga-rich films with no In, such forms nearly always lie over their site's form at +1 in HSE06, even with the Fermi level at the conduction edge.", "The film doesn't go back once this defect is undone, so its changes include a lasting rearrangement."], "atoms": [{"line": "O 1s of atom 133", "is": "a hydroxyl's O", "neighbours_(and_how_many_O_each_metal_has)": "Zn at 1.95 Å (4 O), In at 2.19 Å (6 O); H at 0.963 Å", "from_the_defect_Å": 0.96, "in_the_perfect_film": "Ga at 1.82 Å (4 O), Ga at 1.85 Å (4 O), In at 2.29 Å (5 O)", "moved_from_there_Å": 2.56, "initial-state_shift_in_r²SCAN_eV": 0.11, "of_which_the_change_from_the_perfect_film_eV": 0.13, "shift_with_the_hole_eV": {"r²SCAN": 0.9, "LAK": 1.02, "HSE06": 0.88}}, {"line": "Ga 2p of atom 40", "is": "a metal with a share of the trapped electrons", "neighbours": "O at 1.85, 1.92 and 1.93 Å; nearest metal Ga at 2.42 Å", "from_the_defect_Å": 3.63, "in_the_perfect_film": "O at 1.79, 1.82, 1.84 and 1.86 Å; nearest metal In at 2.99 Å", "moved_from_there_Å": 0.5, "s_electrons_gained_in_r²SCAN": 0.1, "initial-state_shift_in_r²SCAN_eV": 0.16, "of_which_the_change_from_the_perfect_film_eV": 0.23, "shift_with_the_hole_eV": {"r²SCAN": -0.19, "LAK": -0.22, "HSE06": -0.23}}, {"line": "Ga 2p of atom 34", "is": "a metal with a share of the trapped electrons", "neighbours": "O at 1.84, 1.84 and 2.00 Å; nearest metal Ga at 2.42 Å", "from_the_defect_Å": 3.32, "in_the_perfect_film": "O at 1.82, 1.82, 1.85 and 1.95 Å; nearest metal Ga at 3.03 Å", "moved_from_there_Å": 0.2, "s_electrons_gained_in_r²SCAN": 0.09, "initial-state_shift_in_r²SCAN_eV": 0.09, "of_which_the_change_from_the_perfect_film_eV": 0.02, "shift_with_the_hole_eV": {"r²SCAN": -0.25, "LAK": -0.3, "HSE06": -0.29}}], "other_atoms_within_4_Å": {"columns": "the atom (and its neighbours), its distance from the defect in Å, its initial-state shift in r²SCAN, and the change in that from the perfect film, in eV", "rows": ["Zn 56 (4 O) 2.49 -0.34 -0.09", "O 140 (Ga2Zn) 2.64 -0.01 -0.06", "Ga 46 (4 O) 2.69 -0.01 -0.04", "In 9 (6 O, was 5 O) 2.85 -0.06 -0.26", "O 145 (InGa2) 2.96 0.35 -0.13", "O 160 (GaZn2) 3.05 -0.21 0.03", "O 154 (In2Zn2) 3.12 -0.33 -0.13", "O 92 (In2Ga, was InGaZn) 3.64 -0.35 -0.35", "O 152 (InGaZn2) 3.68 -0.06 -0.03", "O 73 (In2GaZn) 3.86 0.04 0.26", "Zn 52 (4 O) 3.89 -0.03 0.04", "Zn 49 (4 O) 3.94 0.28 0.10"]}, "initial-state_shifts_in_r²SCAN_of_the_cell's_95_O_other_than_a_hydroxyl's": {"mean_change_from_the_perfect_film_of_the_7_within_4_Å_eV": -0.06, "greatest_eV": {"here": 1.16, "at_the_same_sites_in_the_perfect_film": 1.15}, "number_over_+0.8_eV": {"here": 5, "at_the_same_sites_in_the_perfect_film": 4}}, "rough_addition_to_the_shifts_beside_the_defect_if_it_were_alone,_with_no_background_or_free_carriers,_as_a_point_charge_in_the_film's_calculated_static_permittivity_eV": -0.25, "mean_seconds_for_one_hole_on_16_vCPUs,_with_the_last_two_starting_from_r²SCAN's_orbitals": {"the start in PBEsol": 285, "r²SCAN": 504, "LAK": 514, "HSE06": 2803}, "run_times": ["r²SCAN ground state, with core levels and field gradients, in VASP, 2 runs (168 to 169 atoms): 925 to 1,158 s each on 16 vCPUs (AMD EPYC, Intel Xeon).", "single points with a core hole in r²SCAN, then LAK, then HSE06, in VASP, 3 runs (169 atoms): 3,519 to 4,811 s each on 16 vCPUs (AMD EPYC, Intel Xeon).", "LAK ground state, with core levels and field gradients, in VASP (169 atoms): 877 s on 16 vCPUs (AMD EPYC).", "HSE06 ground state, with core levels and field gradients, in VASP (169 atoms): 2,147 s on 16 vCPUs (AMD EPYC)."]}